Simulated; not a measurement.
{"series": "The antiphase boundary on (1 1 0) in zinc-blende BAs, by biaxial strain", "what_changes": "the biaxial strain", "about": "These values are gathered from the members' own records, and the series may have further members that aren't given here. A pair of members is compared in the methods that have both. The methods disagree on it if two put it in opposite orders, each by more than any stated margin, and it's otherwise too close to tell if one is within that margin. Signs are counted likewise. A percentage is null where the mean size is within the margin. Agreement between methods doesn't show that they're right.", "quantities": [{"quantity": "the fault's energy, in mJ/m²", "methods_and_checks": [{"for": ["−2% of biaxial strain", "+2% of biaxial strain"], "about": "r²SCAN relaxed a member in the DFT code, with plane waves and PAW, and any other functional is a single point on that structure, scaled to its own volume but for HSE06 and TASK. The strain lies in the fault's plane, and the crystal is free along the normal. Boundaries of this sort haven't been checked against measurements. The effect of strain or of carriers hasn't been checked against measurements."}, {"for": ["none"], "about": "r²SCAN relaxed a member in the DFT code, with plane waves and PAW, and any other functional is a single point on that structure, scaled to its own volume but for HSE06 and TASK. Boundaries of this sort haven't been checked against measurements."}], "members": [{"member": "−2% of biaxial strain", "r2SCAN": 351.0, "HSE06": 369.0, "PBEsol": 317.0, "LDA": 336.0}, {"member": "none", "r2SCAN": 314.0, "HSE06": 332.0, "PBEsol": 284.0, "LDA": 301.0}, {"member": "+2% of biaxial strain", "r2SCAN": 274.0, "HSE06": 293.0, "PBEsol": 248.0, "LDA": 264.0}], "agreement": {"margin": 2.0, "all methods": {"on_each_member's_sign": {"agree": 3, "disagree": 0}, "on_each_pair's_order": {"agree": 3, "disagree": 0}}, "HSE06 against r2SCAN": {"on_each_member's_sign": {"agree": 3, "disagree": 0}, "on_each_pair's_order": {"agree": 3, "disagree": 0}, "mean_difference": 18.3, "mean_absolute_difference_as_percent_of_the_mean_size": 5.9, "mean_absolute_difference_in_changes_between_members_as_percent_of_their_mean_size": 1.3}, "PBEsol against r2SCAN": {"on_each_member's_sign": {"agree": 3, "disagree": 0}, "on_each_pair's_order": {"agree": 3, "disagree": 0}, "mean_difference": -30.0, "mean_absolute_difference_as_percent_of_the_mean_size": 9.6, "mean_absolute_difference_in_changes_between_members_as_percent_of_their_mean_size": 10.4}, "LDA against r2SCAN": {"on_each_member's_sign": {"agree": 3, "disagree": 0}, "on_each_pair's_order": {"agree": 3, "disagree": 0}, "mean_difference": -12.7, "mean_absolute_difference_as_percent_of_the_mean_size": 4.0, "mean_absolute_difference_in_changes_between_members_as_percent_of_their_mean_size": 6.5}}}, {"quantity": "the narrowing of the gap in the repeated cell, in eV", "methods_and_checks": [{"for": ["−2% of biaxial strain", "+2% of biaxial strain"], "about": "Repeating the fault confines an edge that it doesn't bind, which lessens a narrowing or makes it negative. A lone fault has no such part. r²SCAN relaxed a member in the DFT code, with plane waves and PAW, and any other functional is a single point on that structure, scaled to its own volume but for HSE06 and TASK. Against 12 measured falls of an exciton's energy at stacking faults, HSE06's narrowing had a median error of 23% (0.03 eV). It was within 15% for six of seven faults in 4H-SiC and 78% too large for the (4,1) fault, and 31 to 52% too small in GaN, ZnO and GaAs. Other boundaries' levels weren't checked. Cells half as long again moved five narrowings by 0.02 eV (14%) on average, and more than doubled 3C-SiC's, which is polar. The effect of strain or of carriers hasn't been checked against measurements."}, {"for": ["none"], "about": "Repeating the fault confines an edge that it doesn't bind, which lessens a narrowing or makes it negative. A lone fault has no such part. r²SCAN relaxed a member in the DFT code, with plane waves and PAW, and any other functional is a single point on that structure, scaled to its own volume but for HSE06 and TASK. Against 12 measured falls of an exciton's energy at stacking faults, HSE06's narrowing had a median error of 23% (0.03 eV). It was within 15% for six of seven faults in 4H-SiC and 78% too large for the (4,1) fault, and 31 to 52% too small in GaN, ZnO and GaAs. Other boundaries' levels weren't checked. Cells half as long again moved five narrowings by 0.02 eV (14%) on average, and more than doubled 3C-SiC's, which is polar."}], "members": [{"member": "−2% of biaxial strain", "HSE06": 0.092, "r2SCAN": 0.088, "TASK": 0.101}, {"member": "none", "HSE06": 0.328, "r2SCAN": 0.326, "TASK": 0.357}, {"member": "+2% of biaxial strain", "HSE06": 0.304, "r2SCAN": 0.307, "TASK": 0.345}], "agreement": {"margin": 0.01, "all methods": {"on_each_member's_sign": {"agree": 3, "disagree": 0}, "on_each_pair's_order": {"agree": 3, "disagree": 0}}, "r2SCAN against HSE06": {"on_each_member's_sign": {"agree": 3, "disagree": 0}, "on_each_pair's_order": {"agree": 3, "disagree": 0}, "mean_difference": -0.001, "mean_absolute_difference_as_percent_of_the_mean_size": 1.2, "mean_absolute_difference_in_changes_between_members_as_percent_of_their_mean_size": 3.0}, "TASK against HSE06": {"on_each_member's_sign": {"agree": 3, "disagree": 0}, "on_each_pair's_order": {"agree": 3, "disagree": 0}, "mean_difference": 0.0263, "mean_absolute_difference_as_percent_of_the_mean_size": 10.9, "mean_absolute_difference_in_changes_between_members_as_percent_of_their_mean_size": 13.6}}}]}